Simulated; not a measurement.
{"title": "Co-reactant's ligand exchange, on α-cristobalite SiO₂(101) with 4.9 single silanols per nm²: first WCl₅ binds at O–H and loses Cl as HCl; and in this step H₂S replaces the grafted group's Cl with SH, releasing HCl", "sort": "co-reactant's ligand exchange", "process": "Steps of this sort occur in a co-reactant's half-cycle of atomic layer deposition. These molecules and this surface are one of many combinations that were calculated for comparison, and need not be a working process.", "equation": "O–WCl₄* + H₂S → O–WCl₃(SH)* + HCl", "notation": "A star marks what is bound to the surface. The atoms before a grafted atom count the surface's hydrogens that its ligands have taken, and it may be bonded to more.", "surface": "α-cristobalite SiO₂(101) with 4.9 single silanols per nm², carrying the product of O–H* + WCl₅ → O–WCl₄* + HCl. Its W atom is bonded to one O and one OH of the face's own", "molecules": ["WCl₅, tungsten pentachloride", "H₂S, hydrogen sulfide", "HCl, hydrogen chloride"], "series": [{"series": "on α-cristobalite SiO₂(101) with 4.9 single silanols per nm²: first MCl₅ binds at O–H and loses Cl as HCl; and in this step H₂S replaces the grafted group's Cl with SH, releasing HCl", "what_changes": "the central atom M", "here": "W"}, {"series": "on α-cristobalite SiO₂(101) with 4.9 single silanols per nm²: first a precursor of W binds at O–H and loses Cl as HCl; and in this step H₂S replaces the grafted group's Cl with SH, releasing HCl", "what_changes": "the rest of the precursor", "here": "WCl₅"}, {"series": "on α-cristobalite SiO₂(101) with 4.9 single silanols per nm²: first WCl₅ binds at O–H and loses Cl as HCl; and in this step HY replaces the grafted group's Cl with Y, releasing HCl", "what_changes": "the molecule HY", "here": "H₂S"}], "method": {"slab": "The slab was cut from the bulk crystal, with two sheets of tetrahedra. Its lowest layers are held at the bulk's places, and their cut bonds are capped with H. Its top was annealed with the learned potential PET-MAD-S 1.6, and r²SCAN+rVV10 then chose among several forms. The cell has r²SCAN+rVV10's own lattice constants. For this record DFT relaxed all but the 40 held atoms of the slab's 116 (WSi₃₂H₁₅O₆₄Cl₄), in a periodic cell of 12.86 by 12.86 Å at 99° (1.63 nm²) that is 25 Å high.", "dft": "Plane-wave PAW DFT in our DFT code, with a cutoff of 540 eV (around which the plane waves fade out), the Γ point alone, Gaussian smearing of 0.01 eV and a dipole correction. Each gas is one molecule in a box, at the same cutoff. Structures were converged on r²SCAN+rVV10's own forces, to 0.03 eV/Å unless a doubt says otherwise, by our optimiser, in which a learned potential only chooses the next point. Each energy is then a single point with a search for lower electronic states, magnetic ones included. The values in HSE06-D3(BJ), rev-vdW-DF2 and RPBE are such single points on r²SCAN+rVV10's structures, and not those methods' own minima or saddles. RPBE has no dispersion term, so can put a state that dispersion binds, as it does a large adsorbed molecule, far too high.", "search": "Paths were searched with the potential PET-MAD (PET-MAD-S 1.6, learned from r²SCAN without spin), with D3(BJ) added. From 12 choices of reacting atoms it relaxed 268 poses with the bonds half made, tried to climb from 34 of them to saddles, and drove the bonds from 20 other starts, and found 29 paths, repeats included. The choices were of these sorts: at the grafted W, with the molecule's hydrogen going straight to the Cl; at the grafted W, with the molecule's proton passed on by an OH bonded to one Si; at the grafted W, with the molecule's proton passed on by an OH bonded to one Si and one W. A second learned potential made 181 further searches for saddles and relaxed 200 poses of the adsorbed gas. The path that is given began as the second potential's proposal. 8 of the lowest paths were then tried in DFT. The record gives one that runs downhill from the gas if there is one, and otherwise the lowest, preferring those without side reactions. Each saddle has a negative curvature in DFT, and was followed down on both sides. A lower path, or another reaction altogether, may exist. Any barrier between the gas and the path's start wasn't searched for in DFT.", "clusters": "A value “on a cluster” is the slab's in HSE06-D3(BJ), plus the named method's less HSE06-D3(BJ)'s on H7Cl4O2SSiW, which is cut from each structure around the reacting atoms, with H on its 4 cut bonds. A gas is its own cluster. Those runs are our DFT code's, all-electron and scalar-relativistic, with the functionals in x2c-TZVPPall with added diffuse functions, and with no counterpoise correction. Whatever the cluster leaves out, such as most of a molecule's binding by dispersion, stays the hybrid's. As a test of the cut, the change from r²SCAN+rVV10 to HSE06-D3(BJ) in the barrier differs by 0.00 eV between cluster and slab, or 0% of that value.", "zero_point_terms": "They are harmonic, from the vibrations of 12 atoms at and around the reacting bonds, with all the others held. Each is for r²SCAN+rVV10's own states, and needn't suit a method whose value is between others.", "warnings": "The optimiser's points go through the program's interface for dynamics, which can warn of a trajectory's energy whenever the search jumps to an unrelated structure. A real change of electronic state at a given structure shows against its single point, and is then listed as a doubt."}, "known_errors": ["This sort of step missed our check against measurements. Against 4 measured apparent activation energies, of silanes with silica's OH and of water with Al–CH₃, with zero-point terms added, r²SCAN+rVV10 was off by 0.27 eV on average (31% of their mean size), and too low in 2. On the same structures the error was 0.26 eV (30%) in HSE06-D3(BJ), 0.28 eV (33%) in rev-vdW-DF2, 0.48 eV (56%) in RPBE. Of 5 differences over 0.3 eV between those cases, r²SCAN+rVV10 had the right sign in 3, and was off by 0.45 eV (55%) on average. One reference was measured in supercritical CO₂, and one is our slope through two measured rates. No barrier of a metal precursor, or on a nitride, was checked. As a rough test of energies, one molecule's ligand exchanges in r²SCAN+rVV10 released this share of a whole cycle's measured heat, which includes the film's condensation: 72% for Al₂O₃.", "In 97 random steps of this kind, searched with one potential, a second search with twice the tries found a path more than 0.1 eV lower, or one with no barrier, in 16, where barriers averaged 0.9 eV. Three slower ones hadn't ended, and neither search can find a mechanism that wasn't among its routes.", "On our structures, mostly of non-metals, VASP's single points repeated 133 of r²SCAN+rVV10's barriers to 0.008 eV on average (1% of their mean size), and 159 reaction energies to 0.012 eV (1%). A finer k-mesh moved such values by under 0.01 eV on average (under 1%), and by 0.17 eV at most.", "Energies are electronic ones, extrapolated to no smearing, with no zero-point, thermal or entropy terms and no spin–orbit coupling. They hold for this slab and coverage, and the slab's size wasn't varied for this case."], "doubts": ["Some of these results are doubtful; see the notes after them."], "reacting_bonds": {"site_and_mechanism": "at the grafted W, with the molecule's proton passed on by an OH bonded to one Si and one W", "bonds_to_form": ["W112–S117", "H118–O104", "H108–Cl113"], "bonds_to_break": ["S117–H118", "O104–H108"], "bonds_free_to_break_or_stay": ["W112–Cl113"]}, "outcome": "One saddle was found on the path. The path's largest rise is from the path's start to the products apart.", "values": [{"quantity": "barrier", "definition": "The energy of the saddle less that of the path's start.", "eV": {"r²SCAN+rVV10": 0.76, "HSE06-D3(BJ)": 0.77, "rev-vdW-DF2": 0.75, "RPBE": 0.7, "ωB97M-V on a cluster": 0.78}, "agreement": "The slab's 3 methods with dispersion span 0.02 eV, or 3% of r²SCAN+rVV10's value.", "zero_point_term_to_add_eV": {"r²SCAN+rVV10": -0.06}}, {"quantity": "saddle's energy from the gas", "definition": "The energy of the saddle less that of the reactants apart. It's negative where the saddle lies below the gas's level.", "eV": {"r²SCAN+rVV10": -0.11, "HSE06-D3(BJ)": -0.2, "rev-vdW-DF2": -0.08, "RPBE": 0.17, "ωB97M-V on a cluster": -0.03}, "agreement": "The slab's 3 methods with dispersion agree on the sign, and span 0.12 eV, or 109% of r²SCAN+rVV10's value. RPBE, without dispersion, has the opposite sign to r²SCAN+rVV10.", "zero_point_term_to_add_eV": {"r²SCAN+rVV10": 0.02}}, {"quantity": "reverse barrier", "definition": "The energy of the saddle less that of the path's end.", "eV": {"r²SCAN+rVV10": 0.01, "HSE06-D3(BJ)": 0.02, "rev-vdW-DF2": 0.02, "RPBE": 0.04, "ωB97M-V on a cluster": 0.02}, "agreement": "The slab's 3 methods with dispersion span 0.01 eV.", "zero_point_term_to_add_eV": {"r²SCAN+rVV10": 0.0}}, {"quantity": "largest rise", "definition": "Each method's own largest rise from one state to a later one, between the reactants and the products, among the states that it calculated. In r²SCAN+rVV10 it's from the path's start to the products apart.", "eV": {"r²SCAN+rVV10": 0.94, "HSE06-D3(BJ)": 0.87, "rev-vdW-DF2": 0.85, "RPBE": 0.7, "ωB97M-V on a cluster": 0.86}, "agreement": "The slab's 3 methods with dispersion span 0.09 eV, or 10% of r²SCAN+rVV10's value.", "zero_point_term_to_add_eV": {"r²SCAN+rVV10": -0.11}}, {"quantity": "adsorption energy", "definition": "The energy of the path's start less that of the reactants apart. It's negative where the gas binds. The value includes a change of the surface's own, in which O104–W112 parted. Only places near the reacting sites were searched.", "eV": {"r²SCAN+rVV10": -0.87, "HSE06-D3(BJ)": -0.97, "rev-vdW-DF2": -0.83, "RPBE": -0.53, "ωB97M-V on a cluster": -0.81}, "agreement": "The slab's 3 methods with dispersion agree on the sign, and span 0.14 eV, or 16% of r²SCAN+rVV10's value. RPBE, without dispersion, has the same sign as r²SCAN+rVV10.", "zero_point_term_to_add_eV": {"r²SCAN+rVV10": 0.08}}, {"quantity": "reaction energy", "definition": "The energy of the products apart less that of the reactants apart. It's negative where the step releases energy. The surface after was relaxed from this path's end, and may not be in its lowest form.", "eV": {"r²SCAN+rVV10": 0.07, "HSE06-D3(BJ)": -0.11, "rev-vdW-DF2": 0.02, "RPBE": -0.4, "ωB97M-V on a cluster": 0.05}, "agreement": "The slab's 3 methods with dispersion disagree on the sign, and span 0.18 eV. RPBE, without dispersion, has the opposite sign to r²SCAN+rVV10.", "zero_point_term_to_add_eV": {"r²SCAN+rVV10": -0.02}}, {"quantity": "reaction energy to the lowest product found", "definition": "The same equation's energy, to the lowest product of a separate search over sites and conformers, which a learned potential proposed and DFT relaxed. No path to that product was calculated. This case's series take this value. Its route or site, before it relaxed: at the grafted W, with the molecule's proton passed on by an OH bonded to one Si. In it O97 is bonded to H118 and Si73; W112 is bonded to O98, Cl115, S117, Cl113 and Cl116; S117 is bonded to H119 and W112; H118 is bonded to O97.", "eV": {"r²SCAN+rVV10": -0.07, "HSE06-D3(BJ)": -0.24, "rev-vdW-DF2": -0.13, "RPBE": -0.51}, "agreement": "The slab's 3 methods with dispersion agree on the sign, and span 0.17 eV. RPBE, without dispersion, has the same sign as r²SCAN+rVV10."}, {"quantity": "reaction energy before anything leaves", "definition": "The energy of the path's end less that of the reactants apart.", "eV": {"r²SCAN+rVV10": -0.13, "HSE06-D3(BJ)": -0.22, "rev-vdW-DF2": -0.1, "RPBE": 0.13, "ωB97M-V on a cluster": -0.05}, "agreement": "The slab's 3 methods with dispersion agree on the sign, and span 0.12 eV, or 92% of r²SCAN+rVV10's value. RPBE, without dispersion, has the opposite sign to r²SCAN+rVV10.", "zero_point_term_to_add_eV": {"r²SCAN+rVV10": 0.03}}, {"quantity": "desorption energy of what leaves", "definition": "The energy of the products apart less that of the path's end. It includes the surface's relaxation afterwards, and no barrier to it was searched for.", "eV": {"r²SCAN+rVV10": 0.2, "HSE06-D3(BJ)": 0.11, "rev-vdW-DF2": 0.12, "RPBE": -0.52, "ωB97M-V on a cluster": 0.1}, "agreement": "The slab's 3 methods with dispersion agree on the sign, and span 0.09 eV, or 45% of r²SCAN+rVV10's value. RPBE, without dispersion, has the opposite sign to r²SCAN+rVV10.", "zero_point_term_to_add_eV": {"r²SCAN+rVV10": -0.05}}], "rate_constants": {"about": "log₁₀ of rates in s⁻¹ over one saddle at one site, by harmonic transition-state theory. Each takes its method's energies, and r²SCAN+rVV10's quantum vibrations of the atoms that the zero-point terms cover, with those under 50 cm⁻¹ raised to that. The spread is that of the methods with dispersion. It isn't the whole error, since tunnelling, other paths, anharmonic motion and the other atoms' entropy are left out. None is given where a barrier is too low for the theory, or from a molecule that the method binds by under 3kT. They haven't been checked against measurements, and aren't rates of growth or etching.", "tables": [{"of": "From the gas over the saddle. It's for a free site and an ideal gas at 1 Torr, and holds while adsorbed molecules mostly desorb again. None is given where they would mostly fill the site. The products lie above this saddle, so the whole step can be far slower.", "rates": [{"celsius": 100, "log10_per_second": {"r²SCAN+rVV10": null, "HSE06-D3(BJ)": null, "rev-vdW-DF2": 3.0, "RPBE": -0.4, "ωB97M-V on a cluster": 2.3}}, {"celsius": 200, "log10_per_second": {"r²SCAN+rVV10": 3.2, "HSE06-D3(BJ)": 4.2, "rev-vdW-DF2": 2.9, "RPBE": 0.2, "ωB97M-V on a cluster": 2.4}, "spread_in_decades": 1.8}, {"celsius": 300, "log10_per_second": {"r²SCAN+rVV10": 3.1, "HSE06-D3(BJ)": 3.9, "rev-vdW-DF2": 2.9, "RPBE": 0.6, "ωB97M-V on a cluster": 2.4}, "spread_in_decades": 1.5}, {"celsius": 400, "log10_per_second": {"r²SCAN+rVV10": 3.1, "HSE06-D3(BJ)": 3.8, "rev-vdW-DF2": 2.9, "RPBE": 1.0, "ωB97M-V on a cluster": 2.5}, "spread_in_decades": 1.3}]}, {"of": "From the path's start over the saddle. The molecule can desorb instead, so this doesn't rank gases by how readily they react. The products lie above this saddle, so the whole step can be far slower.", "rates": [{"celsius": 100, "log10_per_second": {"r²SCAN+rVV10": 3.3, "HSE06-D3(BJ)": 3.1, "rev-vdW-DF2": 3.5, "RPBE": 4.1, "ωB97M-V on a cluster": 3.0}, "spread_in_decades": 0.5}, {"celsius": 200, "log10_per_second": {"r²SCAN+rVV10": 5.3, "HSE06-D3(BJ)": 5.2, "rev-vdW-DF2": 5.5, "RPBE": 6.0, "ωB97M-V on a cluster": 5.2}, "spread_in_decades": 0.3}, {"celsius": 300, "log10_per_second": {"r²SCAN+rVV10": 6.7, "HSE06-D3(BJ)": 6.6, "rev-vdW-DF2": 6.8, "RPBE": 7.3, "ωB97M-V on a cluster": 6.6}, "spread_in_decades": 0.2}, {"celsius": 400, "log10_per_second": {"r²SCAN+rVV10": 7.7, "HSE06-D3(BJ)": 7.6, "rev-vdW-DF2": 7.8, "RPBE": 8.2, "ωB97M-V on a cluster": 7.6}, "spread_in_decades": 0.2}]}]}, "states": {"about": "All of these are r²SCAN+rVV10's, unless a key names another method. An atom's number is its place in the cell, and a bonded neighbour is any atom within about 1.3 times the sum of the covalent radii, which at a saddle can be a mere contact. Energies count from the surface before the step, with any arriving gas far away. An imaginary wavenumber is from DFT's curvature along a direction that the optimiser's model gave, so its size is a lower limit. Stiff vibrations are the harmonic ones above 1300 cm⁻¹, of the atoms around the reacting bonds alone. Atoms' moments are Hirshfeld's. A slab's gap and edges are those of the whole thin slab at its k-points, surface states and underside included, so they aren't the material's own. Where a molecule has no bound empty level, its LUMO is a state of its box. The dipole is the whole cell's, and is positive where its positive end is on top.", "in_order": [{"state": "the surface before the step", "is": "a minimum", "lengths_Å": {"H108–Cl113": 4.97, "O104–H108": 0.98, "W112–Cl113": 2.25}, "stiff_vibrations_per_cm": [3471], "bonded_neighbours_Å": {"O104": "H108 0.98, Si81 1.68, W112 2.32", "H108": "O104 0.98", "W112": "O98 1.86, O104 2.32, Cl113 2.25, Cl116 2.28, Cl114 2.33, Cl115 2.36", "Cl113": "W112 2.25"}, "bader_charges_e": {"O104": -1.44, "H108": 0.65, "W112": 2.48, "Cl113": -0.45}, "moments_muB": {"cell": 1.0, "W112": 0.74}, "gap_eV": {"r²SCAN+rVV10": 0.96, "HSE06-D3(BJ)": 2.03}, "band_edges_from_the_vacuum_eV": {"r²SCAN+rVV10": {"highest_filled": -5.93, "lowest_empty": -4.97}, "HSE06-D3(BJ)": {"highest_filled": -6.7, "lowest_empty": -4.67}}, "dipole_e_Å": -0.51}, {"state": "the arriving gas", "is": "a molecule of H₂S", "lengths_Å": {"S117–H118": 1.34}, "stiff_vibrations_per_cm": [2703, 2716], "bonded_neighbours_Å": {"S117": "H119 1.34, H118 1.34", "H118": "S117 1.34"}, "bader_charges_e": {"S117": 0.05, "H118": -0.03}, "homo_lumo_gap_eV": {"r²SCAN+rVV10": 6.17, "HSE06-D3(BJ)": 6.44}}, {"state": "the path's start", "is": "a minimum", "energy_eV": -0.87, "lengths_Å": {"W112–S117": 2.59, "H118–O104": 1.83, "H108–Cl113": 2.96, "S117–H118": 1.37, "O104–H108": 0.97, "W112–Cl113": 2.32}, "stiff_vibrations_per_cm": [2381, 2487, 3714], "bonded_neighbours_Å": {"O104": "H108 0.97, Si81 1.63", "H108": "O104 0.97", "W112": "O98 1.86, Cl114 2.29, Cl116 2.29, Cl113 2.32, Cl115 2.41, S117 2.59", "Cl113": "W112 2.32", "S117": "H119 1.36, H118 1.37, W112 2.59", "H118": "S117 1.37"}, "bader_charges_e": {"O104": -1.45, "H108": 0.64, "W112": 2.41, "Cl113": -0.51, "S117": -0.13, "H118": 0.17, "sum over the atoms from the gas": 0.17}, "moments_muB": {"cell": 1.0, "W112": 0.74}, "gap_eV": {"r²SCAN+rVV10": 1.03, "HSE06-D3(BJ)": 2.08}, "dipole_e_Å": -0.31, "other_bonds_since_the_reactants": "O104–W112 parted"}, {"state": "the saddle", "is": "a saddle", "energy_eV": -0.11, "lengths_Å": {"W112–S117": 2.37, "H118–O104": 0.98, "H108–Cl113": 1.31, "S117–H118": 2.25, "O104–H108": 2.41, "W112–Cl113": 2.69}, "angles_deg": {"H118–S117–W112": 101, "Cl113–W112–S117": 89, "S117–H118–O104": 164, "H108–O104–H118": 90, "O104–H108–Cl113": 130, "W112–Cl113–H108": 110}, "imaginary_wavenumber_per_cm": 97, "stiff_vibrations_per_cm": [2561, 2646, 3491], "bonded_neighbours_Å": {"O104": "H118 0.98, Si81 1.62", "H108": "Cl113 1.31", "W112": "O98 1.85, Cl115 2.28, Cl114 2.29, Cl116 2.38, Cl113 2.69, S117 2.37", "Cl113": "H108 1.31, W112 2.69", "S117": "H119 1.35, W112 2.37", "H118": "O104 0.98"}, "bader_charges_e": {"O104": -1.47, "H108": 0.4, "W112": 2.36, "Cl113": -0.32, "S117": -0.43, "H118": 0.61}, "moments_muB": {"cell": 1.0, "W112": 0.75}, "gap_eV": {"r²SCAN+rVV10": 1.28, "HSE06-D3(BJ)": 2.27}, "dipole_e_Å": -0.26, "other_bonds_since_the_reactants": "O104–W112 parted"}, {"state": "the path's end", "is": "a minimum", "energy_eV": -0.13, "lengths_Å": {"W112–S117": 2.37, "H118–O104": 0.97, "H108–Cl113": 1.34, "S117–H118": 2.23, "O104–H108": 2.89, "W112–Cl113": 2.72}, "stiff_vibrations_per_cm": [2269, 2576, 3496], "bonded_neighbours_Å": {"O104": "H118 0.97, Si81 1.61", "H108": "Cl113 1.34", "W112": "O98 1.85, Cl115 2.28, Cl114 2.29, Cl116 2.38, Cl113 2.72, S117 2.37", "Cl113": "H108 1.34, W112 2.72", "S117": "H119 1.35, W112 2.37", "H118": "O104 0.97"}, "bader_charges_e": {"O104": -1.47, "H108": 0.44, "W112": 2.36, "Cl113": -0.39, "S117": -0.42, "H118": 0.61}, "moments_muB": {"cell": 1.0, "W112": 0.76}, "gap_eV": {"r²SCAN+rVV10": 1.3, "HSE06-D3(BJ)": 2.3}, "dipole_e_Å": -0.3, "other_bonds_since_the_reactants": "O104–W112 parted"}, {"state": "the surface after the step", "is": "a minimum", "lengths_Å": {"W112–S117": 2.29, "H118–O104": 0.96, "S117–H118": 2.53}, "stiff_vibrations_per_cm": [2613, 3785], "bonded_neighbours_Å": {"O104": "H118 0.96, Si81 1.61", "W112": "O98 1.81, Cl116 2.26, Cl114 2.28, Cl115 2.38, S117 2.29", "S117": "H119 1.35, W112 2.29", "H118": "O104 0.96"}, "bader_charges_e": {"O104": -1.45, "W112": 2.3, "S117": -0.32, "H118": 0.61}, "moments_muB": {"cell": 1.0, "W112": 0.74, "Cl114": 0.12}, "gap_eV": {"r²SCAN+rVV10": 1.33, "HSE06-D3(BJ)": 2.37}, "band_edges_from_the_vacuum_eV": {"r²SCAN+rVV10": {"highest_filled": -6.12, "lowest_empty": -4.79}, "HSE06-D3(BJ)": {"highest_filled": -6.83, "lowest_empty": -4.46}}, "dipole_e_Å": -0.06, "other_bonds_since_the_reactants": "O104–W112 parted"}, {"state": "the leaving gas", "is": "a molecule of HCl", "lengths_Å": {"H108–Cl113": 1.28}, "stiff_vibrations_per_cm": [2968], "bonded_neighbours_Å": {"H108": "Cl113 1.28", "Cl113": "H108 1.28"}, "bader_charges_e": {"H108": 0.29, "Cl113": -0.29}, "homo_lumo_gap_eV": {"r²SCAN+rVV10": 7.77, "HSE06-D3(BJ)": 8.29}}]}, "structures": {"about": "Positions in Å of the reacting groups and the atoms that hold them, with the vacuum along +z. The slab is periodic in its plane, so two bonded atoms may be printed a cell apart. The minima and saddles are r²SCAN+rVV10's.", "the path's start": "Si81 5.09 12.22 12.74; O98 1.22 11.16 13.90; O104 4.94 11.48 14.19; H108 4.85 10.51 14.20; W112 0.93 10.79 15.70; Cl113 2.64 9.22 15.68; Cl114 0.79 10.69 17.98; Cl115 -0.66 12.59 15.75; Cl116 -0.68 9.21 15.30; S117 2.72 12.61 16.19; H118 3.71 12.14 15.37; H119 2.32 13.56 15.31", "the saddle": "Si81 5.09 12.25 12.78; O98 1.34 11.12 13.90; O104 4.87 11.46 14.17; H108 3.75 9.38 14.66; W112 1.02 11.03 15.72; Cl113 2.88 9.10 15.59; Cl114 1.06 10.24 17.87; Cl115 -0.60 12.63 15.93; Cl116 -0.61 9.36 15.26; S117 2.73 12.57 16.28; H118 4.36 11.90 14.87; H119 2.27 13.65 15.60", "the path's end": "Si81 5.10 12.26 12.79; O98 1.37 11.06 13.91; O104 4.92 11.46 14.17; H108 3.73 8.88 14.65; W112 1.03 10.96 15.72; Cl113 2.84 8.94 15.65; Cl114 1.05 10.17 17.87; Cl115 -0.55 12.59 15.93; Cl116 -0.64 9.34 15.25; S117 2.76 12.48 16.29; H118 4.36 11.84 14.87; H119 2.30 13.58 15.65"}, "notes_on_the_results": {"doubts": ["At the saddle none of the step's own bonds is clearly forming or breaking: each is either well beyond a bond's length or little changed by the unstable mode, in which H108 moves most. So it's either a very loose saddle or that of another motion on the way, such as a group's turning. Values that rest on it are this path's, and a better path may lie lower."]}, "run_times": ["search for the lowest product with the learned potential PET-MAD and D3(BJ), 2 runs (118 to 119 atoms): 399 to 566 s each on 16 vCPUs (AMD EPYC).", "first guesses at the step's saddles with the learned potential PET-MAD and D3(BJ), 2 runs (118 to 119 atoms): 503 to 861 s each on 16 vCPUs (AMD EPYC).", "relaxations with a learned potential, and not DFT, 3 runs (116 to 119 atoms): 16 to 54 s each on one shared H100.", "checks of the proposed structures with the learned potential PET-MAD and D3(BJ), 3 runs (118 to 119 atoms): 37 to 409 s each on 8 vCPUs (AMD EPYC, Intel Xeon).", "r²SCAN+rVV10 relaxation in our DFT code, with the learned potential PET-MAD choosing the steps, 16 runs (112 to 119 atoms): 32 to 385 s each on 16 vCPUs (AMD EPYC, Intel Xeon).", "r²SCAN+rVV10 single point in our DFT code, with a search for lower electronic states, 19 runs (112 to 119 atoms): 43 to 346 s each on 16 vCPUs (AMD EPYC, AMD EPYC 9755, Intel Xeon).", "r²SCAN+rVV10 relaxation of a molecule in our DFT code, with the learned potential PET-MAD choosing the steps, 3 runs (2 to 6 atoms): 14 to 123 s each on 8 vCPUs (AMD EPYC).", "r²SCAN+rVV10 single point of a molecule in our DFT code, with a search for lower electronic states, 3 runs (2 to 6 atoms): 20 to 49 s each on 8 vCPUs (AMD EPYC, AMD EPYC 9755).", "search for the step's paths with the learned potential PET-MAD and D3(BJ) (119 atoms): 7,270 s on 16 vCPUs (AMD EPYC).", "searches for saddles and their ends with a learned potential, and not DFT, 3 runs (119 atoms): 43 to 666 s each on one shared H100.", "turning groups about their bonds, with no energies: 3 s on 4 vCPUs (AMD EPYC).", "r²SCAN+rVV10 search for saddles and their ends in our DFT code, with the learned potential PET-MAD choosing the steps (119 atoms): 11,058 s on 16 vCPUs (Intel Xeon).", "rev-vdW-DF2 single point in our DFT code, with a search for lower electronic states, 2 runs (116 to 117 atoms): 107 to 194 s each on 16 vCPUs (AMD EPYC, AMD EPYC 9755).", "RPBE single point in our DFT code, with a search for lower electronic states, 2 runs (116 to 117 atoms): 53 to 75 s each on 16 vCPUs (AMD EPYC).", "HSE06-D3(BJ) single point in our DFT code, with a search for lower electronic states (117 atoms): 17 s on one H100.", "ωB97M-V single point in our DFT code, with a search for lower electronic states (117 atoms): 37 s on one H100.", "rev-vdW-DF2 single point of a molecule in our DFT code, with a search for lower electronic states, 2 runs (2 to 3 atoms): 12 to 19 s each on 8 vCPUs (AMD EPYC, AMD EPYC 9755).", "RPBE single point of a molecule in our DFT code, with a search for lower electronic states, 2 runs (2 to 3 atoms): 6 to 11 s each on 8 vCPUs (AMD EPYC, AMD EPYC 9755).", "HSE06-D3(BJ) single point of a molecule in our DFT code, with a search for lower electronic states, 2 runs (2 to 3 atoms): 11 to 18 s each on 8 vCPUs (AMD EPYC, AMD EPYC 9755).", "HSE06-D3(BJ) single point in our DFT code, with a search for lower electronic states (116 atoms): 20 s on one H200.", "rev-vdW-DF2 single points on 4 structures in our DFT code, with a search for lower electronic states (119 atoms): 455 s on 16 vCPUs (Intel Xeon).", "RPBE single points on 4 structures in our DFT code, with a search for lower electronic states (119 atoms): 347 s on 16 vCPUs (AMD EPYC 9755).", "HSE06-D3(BJ) single points on 4 structures in our DFT code, with a search for lower electronic states (119 atoms): 84 s on one H100.", "r²SCAN+rVV10 force constants by finite differences in our DFT code, 5 runs (116 to 119 atoms): 1,162 to 2,182 s each on 16 vCPUs (AMD EPYC, AMD EPYC 9755, Intel Xeon).", "r²SCAN+rVV10 force constants by finite differences in our DFT code, 2 runs (2 to 3 atoms): 31 to 39 s each on 8 vCPUs (AMD EPYC, AMD EPYC 9755).", "single points of a molecule or a capped cluster in HSE06-D3(BJ), ωB97M-V, r²SCAN+rVV10, in a triple-zeta basis, in our DFT code, 7 runs (2 to 16 atoms): 3 to 120 s each on 8 vCPUs (AMD EPYC)."]}